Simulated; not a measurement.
{"film": "amorphous In–Ga–Zn oxide (In:Ga:Zn = 4:1:1)", "defect": "an oxygen vacancy", "method": "Plane-wave PAW DFT in VASP 6.6.1, with the potentials In_d, Ga_d_GW, Zn, O and H, at 450 eV, in a periodic amorphous cell of about 72 metal atoms, made self-consistent at the one k-point (¼, ¼, ¼). Each run begins with a rough one in PBEsol, which in a charged cell gives a BRMIX warning, as it starts from neutral atoms. Every run is a single point at a structure that r²SCAN relaxed in our DFT code, in a cell that a learned potential had quenched. A defect's structure is a minimum from a search about one site. It needn't be the lowest there, nor its charge the stable one. The cell has one defect for about 100 O, and a uniform background cancels any charge. Its O are matched to the perfect film's by the least movement, which also names any vacant site, and a distance from the defect is from the nearest of that site and its H. The O K edge is the absorption of X-rays by one O's 1s electron, in the dipole approximation, as the mean of three polarisations. The cell is made self-consistent, without spin, with a whole 1s electron or half of one taken from that O and from the cell, in the meta-GGA r²SCAN or LAK. With that density held, the empty levels are found at four special k-points. A line's energy is its level, plus the cost in total energy of the whole hole in the same functional, plus one constant for each method, which puts crystalline ZnO's highest peak at 537.6 eV, the median of seven published spectra, which span 1.1 eV. Lines are Gaussians, 1 eV wide at half height, and there are no vibrations or excitations of a second electron. Everything is for 528 to 548 eV. The edge is where the cross-section first reaches 0.25 Mb, the mean energy is weighted by it, and a peak is a maximum that stands out by 3% of the highest. An initial-state shift is the depth of r²SCAN's 1s level with no hole, less the mean in the perfect cell. For that, the levels of the half of the atoms that lie furthest from the defect are aligned with the perfect cell's. The O is the hydroxyl's, or at a vacancy the one within 4 Å whose level the vacancy changes most, up or down. It's compared with the O at the same site of the perfect film. A film's spectrum would be the mean over all its O. The initial-state shifts aren't corrected for the charged defect's periodic images or background. In, Ga and Zn count as bonded to O within 2.65, 2.35 and 2.5 Å, and to H within 2.45, 2.2 and 2.25, and H to O within 1.3.", "film's_making": "The film is modelled by 7 cubic, periodic and stoichiometric cells of 174 atoms, with no surface and no hydrogen of their own. A learned potential cooled each from a melt, at 10 K/ps from 1,900 to 700 K, at no pressure. 1 more of this film's cells was dropped for beginning to crystallise. r²SCAN relaxed the cells to zero pressure, though a cube keeps a shear stress of about 1 GPa, and aged them: it put a vacancy (neutral, and +2) or a proton at each O, or a hydride beside each metal atom, relaxed, undid that and relaxed again, and kept any form that was over 0.04 eV lower with no O–O or metal–metal bond. A wider search can still find lower ones. A sputtered or ALD film isn't made so, and its structure may differ.", "known_errors": "At three sites in r²SCAN with a whole hole, a 3×3×3 mesh in place of the four k-points changed the cross-section by 1% on average, and moved the edge and peaks by at most 0.1 eV, though a faint peak can come or go. No larger cell was tried, and no second code has repeated a spectrum.", "lab_check": "Six measured peaks of crystalline β-Ga₂O₃, In₂O₃ and Mg(OH)₂ were compared with our nearest ones. On the scale that we had fixed beforehand, from the highest peaks of ZnO and MgO, r²SCAN's with a whole hole were 1.0 eV off on average, or 30% of the peaks' spacing, which misses our bar of 15%. That matched different peaks of MgO, so after seeing the spectra we set the scale here on ZnO alone. On it the miss is 0.5 eV (15%) with a whole hole in either functional, which is no fresh test. Half a hole does as well on the oxides, but gives no separate first peak in the hydroxide. The heights weren't checked, and we found no measured spectrum of a film like these or of a defect.", "series": "O K edges: oxygen vacancies in amorphous In–Ga–Zn oxide (In:Ga:Zn = 4:1:1)", "cell": {"name": "cell 2, site 136", "atoms_with_no_defect": "In48 Ga12 Zn12 O102", "side_Å": 13.23, "film's_density_g/cm³": 6.37}, "charge": "+2", "metals_about_the_vacant_site_in_the_perfect_film": "In2Zn2", "atoms_within_4_Å_of_the_defect_or_described_below,_by_their_numbers_in_this_cell,_xyz_in_Å": "the vacant site: 0.00 0.00 0.00; O 138: 0.00 0.69 1.65; In 41: -1.02 1.76 0.04; Zn 68: 1.11 -2.13 0.35; O 81: -0.37 -2.15 -1.12; O 171: -2.33 0.18 -1.41; In 31: -1.45 -0.68 2.23; Zn 61: -1.04 -0.95 -2.47; O 156: -0.26 -2.41 1.82; O 102: -0.52 2.47 -1.83; O 99: 2.62 -1.23 1.25; O 131: -2.64 1.12 1.32; O 167: -2.87 -1.45 0.85; In 27: 2.11 0.26 2.68; O 162: 2.29 2.06 1.62; O 144: 2.64 -2.01 -1.26; Zn 62: 0.35 1.54 -3.24; Ga 53: -3.69 0.18 0.05; In 38: -2.55 -2.54 -0.90; O 98: -0.43 3.62 0.89; O 161: -0.18 -0.10 -3.85; In 35: 0.53 2.81 2.61; O 123: 3.74 0.95 -0.79; Ga 55: 3.85 -0.86 -0.27", "about_this_form": ["A wider search in r²SCAN has since found a lower form at this site and charge.", "The film doesn't go back once this defect is undone, so its changes include a lasting rearrangement."], "O": "atom 131", "is": "the most changed O within 4 Å", "neighbours_(and_how_many_O_each_metal_has)": "Ga at 1.90 Å (5 O), In at 2.12 Å (5 O), In at 2.17 Å (5 O), In at 2.35 Å (5 O)", "from_the_defect_Å": 3.16, "in_the_perfect_film": "Ga at 1.85 Å (5 O), In at 2.03 Å (4 O), In at 2.14 Å (6 O)", "moved_from_there_Å": 0.12, "initial-state_shift_in_r²SCAN_eV": 0.76, "of_which_the_change_from_the_perfect_film_eV": 0.78, "absorption_in_the_perfect_film": {"cross-section_in_Mb_at_every_0.5_eV_from_528_eV": {"r²SCAN, whole hole": "0.00 0.00 0.00 0.00 0.00 0.01 0.04 0.13 0.30 0.47 0.66 0.89 1.02 1.03 0.82 0.68 0.71 0.75 0.73 0.71 0.71 0.64 0.53 0.55 0.62 0.58 0.50 0.43 0.37 0.35 0.35 0.35 0.35 0.35 0.36 0.35 0.32 0.29 0.29 0.33 0.37", "r²SCAN, half a hole": "0.00 0.00 0.00 0.00 0.01 0.03 0.08 0.17 0.28 0.41 0.59 0.74 0.91 1.04 0.99 0.89 0.83 0.83 0.84 0.86 0.88 0.77 0.70 0.77 0.79 0.73 0.64 0.55 0.49 0.46 0.43 0.41 0.41 0.42 0.40 0.37 0.34 0.32 0.36 0.38 0.40", "LAK, whole hole": "0.00 0.00 0.00 0.00 0.00 0.02 0.05 0.15 0.32 0.47 0.65 0.88 1.03 1.04 0.82 0.66 0.69 0.74 0.72 0.68 0.66 0.58 0.47 0.51 0.60 0.57 0.50 0.41 0.35 0.34 0.35 0.36 0.36 0.34 0.35 0.33 0.31 0.29 0.29 0.34 0.37"}, "peaks_in_eV_(and_Mb)": {"r²SCAN, whole hole": "534.3 (1.05), 536.5 (0.75), 540.1 (0.62)", "r²SCAN, half a hole": "534.6 (1.05), 537.8 (0.89), 539.8 (0.80)", "LAK, whole hole": "534.3 (1.06), 536.5 (0.74), 540.1 (0.60)"}, "edge_eV": {"r²SCAN, whole hole": 531.87, "r²SCAN, half a hole": 531.87, "LAK, whole hole": 531.81}, "mean_energy_eV": {"r²SCAN, whole hole": 538.45, "r²SCAN, half a hole": 538.7, "LAK, whole hole": 538.42}}, "absorption_with_the_defect": {"cross-section_in_Mb_at_every_0.5_eV_from_528_eV": {"r²SCAN, whole hole": "0.00 0.00 0.00 0.00 0.00 0.01 0.05 0.14 0.33 0.58 0.81 0.86 0.89 0.93 0.86 0.68 0.64 0.67 0.67 0.66 0.66 0.63 0.56 0.56 0.61 0.66 0.67 0.64 0.53 0.45 0.42 0.43 0.42 0.36 0.31 0.30 0.29 0.26 0.26 0.27 0.29", "r²SCAN, half a hole": "0.00 0.00 0.00 0.00 0.01 0.03 0.10 0.23 0.38 0.59 0.73 0.82 0.91 0.99 0.92 0.83 0.82 0.78 0.74 0.77 0.79 0.73 0.67 0.68 0.74 0.83 0.85 0.77 0.65 0.57 0.56 0.56 0.51 0.43 0.40 0.37 0.33 0.31 0.31 0.32 0.32", "LAK, whole hole": "0.00 0.00 0.00 0.00 0.00 0.01 0.05 0.16 0.37 0.61 0.78 0.81 0.92 0.94 0.80 0.64 0.62 0.64 0.62 0.61 0.61 0.59 0.54 0.54 0.59 0.64 0.65 0.61 0.51 0.44 0.42 0.42 0.42 0.35 0.31 0.30 0.29 0.26 0.26 0.28 0.30"}, "peaks_in_eV_(and_Mb)": {"r²SCAN, whole hole": "534.5 (0.93), 536.6 (0.68), 541.0 (0.67)", "r²SCAN, half a hole": "534.5 (0.99), 537.9 (0.79), 540.8 (0.86)", "LAK, whole hole": "534.3 (0.95), 536.5 (0.64), 540.9 (0.66)"}, "edge_eV": {"r²SCAN, whole hole": 531.81, "r²SCAN, half a hole": 531.59, "LAK, whole hole": 531.73}, "mean_energy_eV": {"r²SCAN, whole hole": 538.5, "r²SCAN, half a hole": 538.7, "LAK, whole hole": 538.48}}, "change_from_the_perfect_film_eV": {"edge": {"r²SCAN, whole hole": -0.07, "r²SCAN, half a hole": -0.28, "LAK, whole hole": -0.08}, "mean energy": {"r²SCAN, whole hole": 0.05, "r²SCAN, half a hole": 0.0, "LAK, whole hole": 0.07}}, "run_times": ["r²SCAN ground state, with core levels and field gradients, in VASP, 2 runs (173 to 174 atoms): 594 to 924 s each on 16 vCPUs (AMD EPYC).", "r²SCAN single point with a core hole, and its absorption at that density, in VASP, 2 runs (173 to 174 atoms): 2,195 to 2,608 s each on 16 vCPUs (AMD EPYC).", "r²SCAN single point with half a core hole, and its absorption at that density, in VASP, 2 runs (173 to 174 atoms): 2,328 to 2,378 s each on 16 vCPUs (AMD EPYC, Intel Xeon).", "LAK single point with a core hole, and its absorption at that density, in VASP, 2 runs (173 to 174 atoms): 2,184 to 3,448 s each on 16 vCPUs (AMD EPYC, Intel Xeon).", "LAK ground state, with core levels and field gradients, in VASP, 2 runs (173 to 174 atoms): 1,114 to 1,135 s each on 16 vCPUs (Intel Xeon)."]}